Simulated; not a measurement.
{"formula": "SiS2", "space_group": "P2_1/c", "property": "surface energy and band edges", "of": {"face": "(1 0 -1)", "termination": "Si, with 4 S at 0.36 Å beneath it as cut"}, "method": {"name": "r²SCAN on a slab, with HSE06 for the band edges that are marked so", "program": "dft", "known_error": "In our tests on ten faces, ionisation energies were on average 0.4 eV off in HSE06 and 0.8 in r²SCAN, and up to 1.1 and 1.7 too low (MgO), and seven faces' affinities 0.3 and 0.4 eV off on average, and up to 0.9 and 1.2; the surface energy is untested."}, "notes": ["The band edges are the crystal's own, and leave out the face's states in the gap.", "The cut breaks 5.2 Si–S (2.14 to 2.15 Å) bonds per nm², for the two new faces together.", "The slab is bare and stoichiometric. A learned potential (PET-OMat) chose its cut and starting positions, from which r²SCAN relaxed it, with its middle held. A reconstruction may have been missed.", "The remaining notes are on the crystal's structure and ground state.", "The gap in r²SCAN is typically 20 to 30% too narrow, by our tests."], "caution": "Some of these results are doubtful; see the notes after them.", "structure": {"cell": {"a": 7.39, "b": 7.52, "c": 15.081, "beta": 101.89}, "sites": [["Si", "4e", 0.0591, 0.1406, 0.3365], ["Si", "4e", 0.1966, 0.1294, 0.6645], ["Si", "4e", 0.3653, 0.1295, 0.0009], ["S", "4e", 0.0863, 0.611, 0.9036], ["S", "4e", 0.0894, 0.1276, 0.921], ["S", "4e", 0.2242, 0.6228, 0.2308], ["S", "4e", 0.2554, 0.1409, 0.2495], ["S", "4e", 0.4054, 0.1372, 0.5843], ["S", "4e", 0.4143, 0.6184, 0.5713]], "relaxed_in": "r²SCAN", "starting_structure": "a calculated one from the Materials Project", "slab": {"atoms": 108, "thickness_A": 21.3, "surface_cell": {"a": 7.52, "b": 15.37, "gamma": 90.0}}}, "values": {"surface_energy_J_per_m2": 0.5, "ionisation_energy_eV": 7.2, "electron_affinity_eV": 4.02, "ionisation_energy_hse06_eV": 7.67, "electron_affinity_hse06_eV": 3.81, "gap_at_face_eV": 2.05, "filled_surface_states_above_valence_top_eV": 1.13, "tensile_surface_stress_averaged_over_directions_N_per_m": 0.0, "outer_atoms_move_out_from_slab_middle_A": {"Si": -0.74}}, "ground_state": {"method": "r²SCAN", "program": "dft", "energy_above_hull_meV_per_atom": 18, "magnetic_order": "none"}, "notes_on_the_results": {"notes": ["Relaxing forms new Si–S bonds of 2.13 Å in place of severed ones.", "It moves S atoms by up to 2.7 Å, so the values are of a face that has rearranged, and may no longer end as it was cut.", "The remaining notes are on the crystal's structure and ground state.", "The crystal lies 18 meV per atom above another structure of this formula, one built by analogy with a form of GeS₂, in space group P2_1/c too, whose strongest bonds, judged by their lengths, form layers.", "Another structure of this formula, a measured one (COD 1010272) in space group Ibam, whose strongest bonds, judged by their lengths, form chains, lies 16 meV per atom below the crystal."]}, "run_times": {"this_property": ["The learned potential PET-OMat, first guess at the structure, which DFT may not use (36 atoms): 10 s on 4 vCPUs (AMD EPYC).", "The learned potential PET-OMat, screening and relaxations of candidate slabs, 4 runs: from 2.9 min (at most 128 atoms, 1 face) to 13 min (at most 128 atoms, 14 faces) on 16 vCPUs (AMD EPYC), summing to 23 min.", "r²SCAN relaxation in a fixed cell, 8 runs (cell with vacuum): from 43 s (72 atoms, 6 k-points, 7 steps) to 1.8 min (108 atoms, 6 k-points, 5 steps) on 16 vCPUs (AMD EPYC), summing to 10 min.", "r²SCAN single point, 15 runs: from 10 s (36 atoms, 24 k-points) to 75 s (180 atoms, 4 k-points, cell with vacuum) on 16 vCPUs, summing to 8.0 min.", "r²SCAN single point with band energies, 4 runs (bands at 14 k-points, cell with vacuum): from 87 s (108 atoms, 6 k-points) to 5.0 min (180 atoms, 4 k-points) on 16 vCPUs (AMD EPYC), summing to 12 min.", "r²SCAN single point with band energies, 2 runs (36 atoms, bands at 1 k-point): 16 s (9 k-points) and 21 s (12 k-points) on 4 vCPUs (AMD EPYC).", "HSE06 single point with band energies (36 atoms, 9 k-points, bands at 1 k-point): 24 s on 32 vCPUs (AMD EPYC).", "HSE06 single point, 3 runs (2 k-points, cell with vacuum): from 14 min (72 atoms) to 88 min (108 atoms) on 32 vCPUs, summing to 1.9 h.", "HSE06 single point (72 atoms, 2 k-points, cell with vacuum): 49 min on 16 vCPUs (AMD EPYC).", "Together these used 89 vCPU-hours.", "These runs were for 4 cuts of its faces together."]}}